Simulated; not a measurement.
{"formula": "BaAu2Sn2", "space_group": "I4/mmm", "property": "electric field gradients and quadrupole couplings", "method": {"name": "r²SCAN", "program": "dft", "known_error": "These runs use's own PAW data, which differ from the ground state's."}, "notes": ["The gradients are for atoms at rest. Vzz is the tensor's principal value of largest size. A coupling is the size of eQVzz/h, for the isotope's tabulated quadrupole moment Q (Stone, IAEA, INDC(NDS)-0833, 2021).", "Spin–orbit coupling is left out, which can move the gradients at and beside Au and Sn. In our tests it moved some heavy elements' by next to nothing, and Bi's in Bi₂Se₃ by over half."], "caution": "Some of these results are doubtful; see the notes after them.", "values": {"sites": {"Ba": {"Vzz_1e21_V_per_m2": -1.25, "asymmetry": 0.0, "isotope": "137Ba", "quadrupole_coupling_size_MHz": 7.14, "highest_NQR_line_MHz": 3.57}, "Au": {"Vzz_1e21_V_per_m2": -4.88, "asymmetry": 0.0, "Vzz_axis": "along c", "isotope": "197Au", "quadrupole_coupling_size_MHz": 64.5, "highest_NQR_line_MHz": 32.3}, "Sn": {"Vzz_1e21_V_per_m2": 8.22, "asymmetry": 0.0}}}, "structure": {"cell": {"a": 4.906, "c": 11.14}, "sites": [["Ba", "2a", 0, 0, 0], ["Au", "4d", 0, 0.5, 0.25], ["Sn", "4e", 0, 0, 0.3679]], "relaxed_in": "r²SCAN", "starting_structure": "a calculated one from the Open Quantum Materials Database"}, "ground_state": {"method": "r²SCAN", "program": "dft", "energy_above_hull_meV_per_atom": 31, "magnetic_order": "none"}, "notes_on_the_results": {"notes": ["By Löwdin's projections in the DFT code, Au's d orbitals hold 9.67 electrons, and dxy + dx²−y² − (dxz + dyz)/2 − dz² is −0.01, with z along the axis of Vzz. These counts move charge from anions to cations, so they compare only between sites with like neighbours, and to about 0.03 electron. A positive imbalance makes Vzz more positive, but uneven p orbitals, which aren't counted, often outweigh it.", "The gradient at Au is less sure than the known error says. Those of linear gold(I) were 11 to 38% too small, and those of square-planar gold(III) up to 1.9 mm/s off, most of all where the measured one is near zero.", "At Ba and Sn, a coarser mesh of k-points may change the gradient by up to a quarter, or by 0.04 × 10²¹ V/m² where it is small.", "The remaining notes are on the crystal's structure and ground state.", "The crystal lies 31 meV per atom above another structure of this formula, a measured one (COD 4338536) in space group P4/nmm."]}, "run_times": {"this_property": ["r²SCAN single point with electric field gradients (5 atoms, 3,200 k-points): 54 s on 4 vCPUs (Intel Xeon).", "r²SCAN single point with electric field gradients on a coarser k-mesh as a check (5 atoms, 1,600 k-points): 16 s on 4 vCPUs (Intel Xeon).", "r²SCAN single point (5 atoms, 600 k-points): 20 s on 4 vCPUs (Intel Xeon).", "Together these used 6.0 vCPU-minutes."]}}